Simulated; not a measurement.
{"formula": "CsKFe2Cl8", "space_group": "C2/m", "property": "electric field gradients and quadrupole couplings", "method": {"name": "r²SCAN+U+rVV10 (U = 2.5 eV on Fe)", "program": "dft", "known_error": "In our tests on 74 crystals, none a known magnet or with a U, 83 quadrupole couplings lay typically 10% from the measured ones, but small ones can be far off, and in four salts with nearly degenerate d orbitals Fe's Mössbauer splittings were mostly 1.6 to 3 times too large."}, "notes": ["The gradients are for atoms at rest. Vzz is the tensor's principal value of largest size. A coupling is the size of eQVzz/h, for the isotope's tabulated quadrupole moment Q (Stone, IAEA, INDC(NDS)-0833, 2021). A site's number counts its element's sites in the structure's order.", "The gradients are those of the magnetic state, whose order, uneven filling of the orbitals or slight distortion can give a site a gradient or an asymmetry that the structure's symmetry forbids. Where it makes a site's atoms differ, the largest is given. An NQR line leaves out the hyperfine field of that order, which would split it.", "The remaining notes are on the crystal's structure and ground state.", "In our tests on five chlorides and bromides, the gap in r²SCAN with a U was up to 1.5 eV too narrow.", "r²SCAN+U+rVV10 can choose the wrong magnetic order, or give one to a crystal that really has none."], "caution": "The crystal's structure or ground state is in some doubt; see the notes after the results.", "structure": {"cell": {"a": 9.971, "b": 7.176, "c": 10.692, "beta": 94.24}, "sites": [["Cs", "2a", 0, 0, 0], ["K", "2c", 0, 0, 0.5], ["Fe", "4i", 0.4437, 0, 0.7351], ["Cl", "4i", 0.3192, 0, 0.556], ["Cl", "4i", 0.3395, 0, 0.9107], ["Cl", "8j", 0.0752, 0.2515, 0.7375]], "relaxed_in": "r²SCAN+U+rVV10 (U = 2.5 eV on Fe)", "starting_structure": "a calculated one from the Alexandria database"}, "values": {"sites": {"Cs": {"Vzz_1e21_V_per_m2": -7.72, "asymmetry": 0.77, "isotope": "133Cs", "quadrupole_coupling_size_MHz": 0.64, "highest_NQR_line_MHz": 0.128}, "K": {"Vzz_1e21_V_per_m2": -1.73, "asymmetry": 0.36, "isotope": "39K", "quadrupole_coupling_size_MHz": 2.53, "highest_NQR_line_MHz": 1.29}, "Fe": {"Vzz_1e21_V_per_m2": -1.65, "asymmetry": 0.45}, "Cl1": {"Vzz_1e21_V_per_m2": 10.1, "asymmetry": 0.03, "Vzz_axis": "towards a neighbouring Fe", "isotope": "35Cl", "quadrupole_coupling_size_MHz": 19.9, "highest_NQR_line_MHz": 9.93}, "Cl2": {"Vzz_1e21_V_per_m2": 10.1, "asymmetry": 0.18, "Vzz_axis": "towards a neighbouring Fe", "isotope": "35Cl", "quadrupole_coupling_size_MHz": 20.0, "highest_NQR_line_MHz": 10.1}, "Cl3": {"Vzz_1e21_V_per_m2": 9.52, "asymmetry": 0.09, "Vzz_axis": "towards a neighbouring Fe", "isotope": "35Cl", "quadrupole_coupling_size_MHz": 18.8, "highest_NQR_line_MHz": 9.42}}}, "ground_state": {"method": "r²SCAN+U+rVV10", "program": "dft", "energy_above_hull_meV_per_atom": 36, "magnetic_order": "antiferromagnetic"}, "notes_on_the_results": {"notes": ["By Löwdin's projections, Cl1's p orbital along the axis of Vzz holds 1.75 electrons, and the two across it 1.91 each on average; Cl2's p orbital along the axis of Vzz holds 1.74 electrons, and the two across it 1.89 each on average; Cl3's p orbital along the axis of Vzz holds 1.75 electrons, and the two across it 1.90 each on average. These counts move charge from anions to cations, so they compare only between sites with like neighbours, and to about 0.03 electron. In our tests an imbalance of under 0.2 electron followed the gradient poorly.", "The remaining notes are on the crystal's structure and ground state.", "The crystal's relaxation moved far from the starting structure."]}, "run_times": {"this_property": ["r²SCAN+U+rVV10 single point with electric field gradients (24 atoms, 64 k-points, spin-polarised): 67 s on 16 vCPUs (Intel Xeon).", "r²SCAN+U+rVV10 single point (24 atoms, 64 k-points, spin-polarised): 76 s on 16 vCPUs (Intel Xeon).", "Together these used 38 vCPU-minutes."]}}